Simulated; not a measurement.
{"formula": "HfZrCo", "space_group": "Fddd", "property": "orbital make-up of the electronic states", "method": {"name": "r²SCAN, with Löwdin's projections of the states", "program": "our DFT code", "known_error": "In our tests on 61 crystals, our DFT code and VASP agreed within 0.05 eV on a centre and 1 point on a share nine times in ten, but another choice of orbitals often changes a share by 10 to 60% of itself, and typically moves a centre by 0.1 eV, or by 0.3 for an early metal's d and 0.7 for a metal's p."}, "notes": ["Our DFT code projects the states on free atoms' orbitals, made orthogonal by Löwdin's method, and our own script averages over energy, so counts and shares are approximate.", "A shell's centre is the mean energy of the middle 80% of its filled states, over all its element's atoms, and its marks are the means around their 10% and 90% points. Its count includes its share of the bonds, so a formally empty shell has one too.", "Energies are from the Fermi level, and states are counted down to −12 eV, or −17 for Hf 5d and Zr 4d. A shell may have gaps between its marks, so its centre is a mean and needn't be a level. Weight in a distant band can pull a mark far out, and the centre too.", "Densities of states are of both spins, and are converged to about 5%, except beside narrow peaks and in dips. Those at the Fermi level are averaged over about 0.1 eV, so beside a steep edge they take in its tail.", "The rest of the states lies in shells that aren't named, such as most elements' outer s, or in no orbital, as between the atoms. Most metals' empty p shells aren't projected on, so their neighbours' counts and shares take in part of that weight.", "These states are calculated without spin–orbit coupling, which would split Hf 5d.", "The remaining notes are on the crystal's structure and ground state.", "r²SCAN puts the magnetic metals Cr, Fe and Co too low in energy beside many of their compounds, so one that has been made can seem unstable, most of all where that element is among its competing phases.", "r²SCAN can give a metal moments that are too large, or that the real one lacks, and can choose the wrong order."], "structure": {"origin_choice": 2, "cell": {"a": 5.166, "b": 9.495, "c": 17.731}, "sites": [["Hf", "16g", 0.125, 0.125, 0.0385], ["Zr", "16f", 0.125, 0.4634, 0.125], ["Co", "16g", 0.125, 0.125, 0.5006]], "relaxed_in": "r²SCAN", "starting_structure": "a calculated one from the Alexandria database"}, "values": {"filled_shells": {"Hf 5d": {"electrons_per_atom": 3.1, "centre_eV": -1.79, "lower_mark_eV": -3.6, "upper_mark_eV": -0.3}, "Zr 4d": {"electrons_per_atom": 3.1, "centre_eV": -1.79, "lower_mark_eV": -3.7, "upper_mark_eV": -0.3}, "Co 3d": {"electrons_per_atom": 7.9, "centre_eV": -1.99, "lower_mark_eV": -3.1, "upper_mark_eV": -0.9}}, "states_at_the_fermi_level_per_eV_per_atom": 0.98, "mean_states_per_eV_per_atom_in_ranges_from_the_fermi_level": {"−1.5 to 0 eV": 1.27, "−0.3 to 0 eV": 1.09, "0 to 0.3 eV": 0.9, "0 to 1.5 eV": 1.08}, "shares_at_the_fermi_level_percent": {"Zr 4d": 36, "Hf 5d": 32, "Co 3d": 18, "the rest": 14}, "states_at_the_fermi_level_per_eV_per_atom_of_its_element": {"Hf 5d": 0.93, "Zr 4d": 1.07, "Co 3d": 0.54}}, "ground_state": {"method": "r²SCAN", "program": "our DFT code", "energy_above_hull_meV_per_atom": 112, "magnetic_order": "antiferromagnetic"}, "notes_on_the_results": {"notes": ["Within 1.5 eV of the Fermi level the density of states, per eV and atom and averaged over about 0.1 eV, is highest (1.64) at −1.25 eV. Within 1.5 eV of the Fermi level it is lowest (0.85) at the upper end of that range.", "The remaining notes are on the crystal's structure and ground state.", "Another structure of this formula, one from OQMD in space group Fmmm, lies 17 meV per atom below the crystal."]}, "run_times": {"this_property": ["Our DFT code, r²SCAN single point with density of states (12 atoms, 8×8×8 k-mesh, 15×15×15 k-mesh for the density of states, spin-polarised): 4.2 min on 16 vCPUs (AMD EPYC)."]}}